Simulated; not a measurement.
{"formula": "AgAsOS", "space_group": "P2_1", "property": "refractive index and optical absorption", "method": {"name": "r²SCAN by independent particles, moved to HSE06's gap, without excitons, local fields, phonons or spin–orbit coupling", "program": "dft", "known_error": "In our tests on 54 crystals with direct gaps over 1.2 eV, it missed the refractive index measured below the gap by 3% on average, while Abbe numbers were about a quarter too high, and absorption near the edge was often only half the measured."}, "notes": ["The onsets share the error of HSE06's gap. In our tests on 80 compounds of Cu or Ag, HSE06 missed the measured gap by 0.35 eV on average, and was usually too narrow.", "Coordinates of k are in the reciprocal axes of the conventional cell.", "The remaining notes are on the crystal's structure and ground state.", "r²SCAN puts Cu's and Ag's filled d levels too high, so such a compound's gap is typically 0.6 to 1.1 eV too narrow, and can close."], "structure": {"cell": {"a": 6.328, "b": 4.58, "c": 11.564, "beta": 98.45}, "sites": [["Ag", "2a", 0.028, 0, 0.2024], ["Ag", "2a", 0.3717, 0.6631, 0.9495], ["As", "2a", 0.1645, 0.3381, 0.4767], ["As", "2a", 0.4237, 0.051, 0.7129], ["O", "2a", 0.0827, 0.9628, 0.4762], ["O", "2a", 0.3302, 0.3524, 0.6156], ["S", "2a", 0.1303, 0.9922, 0.8013], ["S", "2a", 0.3861, 0.8477, 0.1513]], "relaxed_in": "r²SCAN", "starting_structure": "a calculated one from the Open Quantum Materials Database"}, "values": {"refractive_index_at_long_wavelengths": 2.31, "electronic_permittivity": 5.36, "refractive_index_at_589_nm": 2.46, "refractive_index_at_589_nm_by_polarisation": {"along c": 2.39, "along b": 2.47, "perpendicular to the bc plane": 2.52}, "birefringence_at_long_wavelengths": 0.094, "birefringence_at_589_nm": 0.134, "abbe_number": 10, "onset_of_direct_absorption_at_1_per_μm_eV": 2.85, "onset_above_band_gap_eV": 0.04, "onset_of_direct_absorption_at_10_per_μm_eV": 3.51, "direct_absorption_at_589_nm_per_μm": 0, "efficiency_of_an_ideal_solar_cell_0.5_μm_thick_by_direct_absorption_percent": 6.2}, "ground_state": {"method": "r²SCAN", "program": "dft", "energy_above_hull_meV_per_atom": 46, "magnetic_order": "none"}, "notes_on_the_results": {"notes": ["Every transition is moved up by 0.69 eV, which makes the least direct gap 2.84 eV, as in HSE06. The band gap in HSE06 is 2.81 eV, and without phonons nothing is absorbed between the two.", "The transition across r²SCAN's least direct gap, at a point near k = (0.02, 0, −0.43), is weak: its Kane energy 2|p|²/m is 0.73 eV, as a mean over polarisations. The first transition at that point whose mean Kane energy is 1 eV or more lies 0.62 eV higher.", "Some polarisation reaches 1 per μm at 2.84 eV, and at 3.25 eV all of them do, a spread of 0.40 eV. The first polarisation lies along b and the last nearly perpendicular to the ab plane, 90° apart.", "Up to 10 eV, the mean ε₂, smoothed by 0.1 eV, has peaks of 6.5 at 5.7 eV and 4.9 at 8.5 eV.", "Sunlight (AM1.5G) offers 3.0 mA/cm² above the band gap of 2.81 eV, of which a film 500 nm thick on a mirror, with no reflection at its front, absorbs 2.7. With only the radiative loss of a perfect absorber with that gap, a film's efficiency would be 6.2%."]}, "run_times": {"this_property": ["HSE06 single point with band energies (16 atoms, 32 k-points, bands at 4 k-points): 54 s on 16 vCPUs (AMD EPYC).", "r²SCAN single point with independent-particle optics, 2 runs (16 atoms, 48 k-points): 39 s (1 k-point for the optics, 27 empty bands) and 16 min (64 empty bands, k·p interpolation between the k-points) on 4 vCPUs (AMD EPYC).", "Together these used 83 vCPU-minutes."]}}